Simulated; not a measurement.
{"formula": "Y4CPSe2", "space_group": "P2/m", "property": "plasma frequency and Fermi velocity", "method": {"name": "r²SCAN", "program": "The DFT code and BoltzTraP2 26.3.1", "known_error": "In our tests on 28 metals, its plasma frequencies missed the measured ones by 13% in the median and were mostly too high, most of all in the magnets Fe and FeSn, at 1.7 and 2.6 times the measured."}, "notes": ["BoltzTraP2 interpolated the bands from 330 irreducible k-points. The sums over the Fermi surface are at 300 K, without spin–orbit coupling. The plasma frequency is Drude's, unscreened. All electrons are taken to have one mean free path λ, which isn't calculated. Correlations that make electrons heavier are left out."], "values": {"plasma_frequency_eV": 3.62, "rms_fermi_velocity_1e5_m_per_s": 6.91, "resistivity_times_mean_free_path_1e-16_ohm_m2": 26.5, "lowest_plasma_frequency_eV": 3.24, "highest_plasma_frequency_eV": 3.87, "resistivity_times_mean_free_path_along_best_axis_1e-16_ohm_m2": 24.4, "resistivity_times_mean_free_path_along_worst_axis_1e-16_ohm_m2": 31.2}, "structure": {"cell": {"a": 6.81, "b": 3.895, "c": 6.965, "beta": 108.73}, "sites": [["Y", "2m", 0.2397, 0, 0.7814], ["Y", "2n", 0.2205, 0.5, 0.2114], ["C", "1a", 0, 0, 0], ["P", "1e", 0.5, 0.5, 0], ["Se", "1f", 0, 0.5, 0.5], ["Se", "1g", 0.5, 0, 0.5]], "relaxed_in": "r²SCAN", "starting_structure": "a calculated one from the Alexandria database"}, "ground_state": {"method": "r²SCAN", "program": "dft", "energy_above_hull_meV_per_atom": 17, "magnetic_order": "none"}, "notes_on_the_results": {"notes": ["The plasma frequency is 3.87 eV along b, 3.73 at 4° from the normal to the bc plane and 3.24 at 4° from c, with a root mean square of 3.62. On their own k-mesh, these sums have 0.23 states per eV and atom at the Fermi level.", "The resistivity times λ is 24.4 × 10⁻¹⁶ Ω m² along b, 24.8 at 5° from the normal to the bc plane and 31.2 at 5° from c, with a harmonic mean of 26.5."]}, "run_times": {"this_property": ["r²SCAN single point with band energies, 3 runs (8 atoms, 250 k-points): from 9 s (bands at 126 k-points) to 13 s (bands at 320 k-points) on 16 vCPUs (AMD EPYC), summing to 33 s.", "BoltzTraP2, band interpolation and Boltzmann transport, 2 runs (8 atoms, 2 bands): 3 s (126 irreducible k-points) and 3 s (330 irreducible k-points) on 4 vCPUs (AMD EPYC).", "Together these used 9.2 vCPU-minutes."]}}